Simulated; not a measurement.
{"formula": "MgZnGa", "space_group": "C2/m", "property": "relaxed structure and formation energy", "method": {"name": "r²SCAN", "program": "dft", "known_error": "On alloys and other crystals with few anions or none in our tests, it missed measured formation enthalpies by 0.05 eV per atom and volumes by 1.5% on average. Its competing phases and elements may have used any of our builds. Put on one zero, their energies agreed within 0.13 meV per atom in nine of ten, but about one magnetic run in fifty ended in another state."}, "notes": ["A learned potential took the relaxation's first steps, and DFT finished it. No distortion of lower symmetry was looked for, except any that an order of spins or orbitals brings, so the crystal may be unstable against one.", "The hull is built from a list of measured and predicted phases of these elements, in the same method. Most of those were relaxed by a learned potential and then loosely by DFT, which in a few left the potential's cell as it was.", "The states at the Fermi level are averaged over about 0.1 eV.", "The formation energy is relative to hcp Mg, hcp Zn and α-Ga.", "Our list of phases has no other structure of this formula, so none was compared."], "structure": {"cell": {"a": 10.11, "b": 4.242, "c": 6.534, "beta": 131.62}, "sites": [["Mg", "4i", 0.0448, 0, 0.2963], ["Zn", "4i", 0.338, 0, 0.2935], ["Ga", "4i", 0.3369, 0, 0.8798]], "relaxed_in": "r²SCAN", "before_relaxation": {"source": "a calculated one from the Alexandria database", "space_group": "C2/m", "cell": {"a": 10.112, "b": 4.316, "c": 6.527, "beta": 130.01}, "sites": [["Mg", "4i", 0.0453, 0, 0.2972], ["Zn", "4i", 0.3398, 0, 0.2993], ["Ga", "4i", 0.3357, 0, 0.8823]]}}, "values": {"formation_energy_eV_per_atom": -0.12, "energy_above_hull_meV_per_atom": 37, "cohesive_energy_eV_per_atom": 2.13, "band_gap_eV": 0.0, "states_at_fermi_level_per_eV_per_atom": 0.27, "unenhanced_sommerfeld_coefficient_mJ_per_K2_per_mol_of_atoms": 0.63, "density_g_per_cm3": 5.05, "volume_Å3_per_atom": 17.46, "magnetic_order": "none", "dimensions_of_bonding": 3, "is_polar": false, "nearest_neighbours_Å": {"Zn–Ga": 2.5, "Mg–Ga": 2.88}, "neighbours": {"Mg": "6 Ga at 2.88 to 3.21 Å, 6 Zn (2 at 2.97, 3 at 2.98 and 1 at 3.16 Å) and 2 Mg at 3.33 and 3.34 Å", "Zn": "3 Ga (2 at 2.50 and 1 at 2.70 Å), 1 Zn at 2.50 Å and 6 Mg (2 at 2.97, 3 at 2.98 and 1 at 3.16 Å)", "Ga": "3 Zn (2 at 2.50 and 1 at 2.70 Å), 1 Ga at 2.54 Å and 6 Mg at 2.88 to 3.21 Å"}, "lowest_mixture_of_other_formulas": [{"formula": "MgGa2", "space_group": "P6_3/mmc", "share_of_atoms": 0.5, "formation_energy_eV_per_atom": -0.149, "structure_is_from": "the Materials Project"}, {"formula": "MgZn2", "space_group": "P6_3/mmc", "share_of_atoms": 0.5, "formation_energy_eV_per_atom": -0.165, "structure_is_from": "the Materials Project"}], "energy_above_that_mixture_meV_per_atom": 37}, "notes_on_the_results": {"notes": ["The relaxed crystal is itself among the listed phases, one from Alexandria.", "No lower state came from starting with parallel spins."]}, "run_times": {"relaxation_and_ground_state": ["The learned potential PET-MAD, first guess at the structure, which DFT may not use (6 atoms): 12 s on 4 vCPUs (Intel Xeon).", "r²SCAN single point, 5 runs (6 atoms): from 8 s (96 k-points, spin-polarised) to 19 s (900 k-points) on 4 vCPUs (AMD EPYC), summing to 64 s.", "r²SCAN relaxation, 2 runs (6 atoms): 9 s (360 k-points, 8 steps) and 14 s (900 k-points, 7 steps) on 16 vCPUs (AMD EPYC).", "r²SCAN single point with band energies (6 atoms, 450 k-points, bands at 577 k-points): 8 s on 16 vCPUs (AMD EPYC).", "Together these used 13 vCPU-minutes."]}}